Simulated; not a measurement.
{"formula": "Na4Ti5O12", "space_group": "C2/m", "property": "orbital make-up of the electronic states", "method": {"name": "r²SCAN, with Löwdin's projections of the states", "program": "our DFT code", "known_error": "In our tests on 61 crystals, our DFT code and VASP agreed within 0.05 eV on a centre and 1 point on a share nine times in ten, but another choice of orbitals often changes a share by 10 to 60% of itself, and typically moves a centre by 0.1 eV, or by 0.3 for an early metal's d and 0.7 for a metal's p."}, "notes": ["Our DFT code projects the states on free atoms' orbitals, made orthogonal by Löwdin's method, and our own script averages over energy, so counts and shares are approximate.", "A shell's centre is the mean energy of the middle 80% of its filled states, over all its element's atoms, and its marks are the means around their 10% and 90% points. Its count includes its share of the bonds, so a formally empty shell has one too.", "What a shell has below the lowest energy that is counted, as in the 2s bands of N, O and F, is left out, so its count can be short.", "Energies are from the valence-band top, and states are counted down to −12 eV. A shell may have gaps between its marks, so its centre is a mean and needn't be a level. Weight in a distant band can pull a mark far out, and the centre too.", "The shares of the highest filled and the lowest empty state are means over any states that are degenerate with them. Those within 0.3 eV can differ, since a flatter band nearby can outweigh that state.", "The rest of the states lies in shells that aren't named, such as most elements' outer s, or in no orbital, as between the atoms. Most metals' empty p shells aren't projected on, so their neighbours' counts and shares take in part of that weight.", "The remaining notes are on the crystal's structure and ground state.", "In a wide-gap oxide of Ti, V, Nb, Ta, Mo or W, the gap in r²SCAN is typically 0 to 15% below the measured edge of absorption, by our tests."], "caution": "The crystal's structure or ground state is in some doubt; see the notes after the results.", "structure": {"cell": {"a": 26.535, "b": 2.957, "c": 6.245, "beta": 94.55}, "sites": [["Na", "4i", 0.0803, 0, 0.3849], ["Na", "4i", 0.1919, 0, 0.6006], ["Ti", "2a", 0, 0, 0], ["Ti", "4i", 0.2074, 0, 0.1077], ["Ti", "4i", 0.4034, 0, 0.1467], ["O", "4i", 0.0486, 0, 0.7784], ["O", "4i", 0.1351, 0, 0.0127], ["O", "4i", 0.282, 0, 0.1106], ["O", "4i", 0.2932, 0, 0.7004], ["O", "4i", 0.3768, 0, 0.3882], ["O", "4i", 0.4592, 0, 0.8703]], "relaxed_in": "r²SCAN", "starting_structure": "a calculated one from the Open Quantum Materials Database"}, "values": {"filled_shells": {"Ti 3d": {"electrons_per_atom": 2.0, "centre_eV": -2.81, "lower_mark_eV": -4.0, "upper_mark_eV": -1.1}, "O 2p": {"electrons_per_atom": 4.9, "centre_eV": -1.96, "lower_mark_eV": -3.8, "upper_mark_eV": -0.4}}, "shares_within_0.3_eV_of_the_valence_band_top_percent": {"O 2p": 95, "Ti 3d": 3, "the rest": 2}, "shares_within_0.3_eV_of_the_conduction_band_bottom_percent": {"Ti 3d": 86, "O 2p": 12, "the rest": 3}, "shares_of_the_highest_filled_state_percent": {"O 2p": 94, "Ti 3d": 4, "the rest": 2}, "shares_of_the_lowest_empty_state_percent": {"Ti 3d": 83, "O 2p": 13, "the rest": 5}}, "ground_state": {"method": "r²SCAN", "program": "our DFT code", "energy_above_hull_meV_per_atom": 19, "magnetic_order": "none"}, "notes_on_the_results": {"notes": ["The remaining notes are on the crystal's structure and ground state.", "The crystal lies 19 meV per atom above another structure of this formula, one from the Materials Project in space group P-3."]}, "run_times": {"this_property": ["Our DFT code, r²SCAN single point with density of states (21 atoms, 324 k-points, 3,249-point k-mesh for the density of states): 1.8 min on 16 vCPUs (AMD EPYC)."]}}